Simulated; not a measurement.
{"formula": "Co2ScSbO6", "space_group": "R3", "property": "effective masses", "method": {"name": "r²SCAN+U without spin–orbit coupling or phonons, as the bare bands' conductivity masses, averaged over each edge's carriers at 300 K", "program": "The DFT code and BoltzTraP2 26.3.1"}, "notes": ["A carrier's mass is the harmonic mean over directions.", "The distance to the next band is the least at one k-point, among the states within 0.1 eV of the edge.", "A density-of-states mass is that of one band with both spins which would hold as many carriers.", "Spin–orbit coupling on its heavy atoms can change the masses markedly.", "The moments are held in their order, which a real crystal may have lost at 300 K. Another order, even of nearly the same energy, can halve or double a heavy mass.", "These masses can depend strongly on the U, and with the same U two codes differed by a quarter in one of our tests. Real carriers in such a crystal may hop as small polarons, which are left out.", "Coordinates of k are in the reciprocal axes of the conventional cell.", "The remaining notes are on the crystal's structure and ground state.", "In our tests on oxides, the gap in r²SCAN with a U missed measured ones by 0.5 eV on average, and was about as often too wide as too narrow.", "r²SCAN+U can choose the wrong magnetic order, or give one to a crystal that really has none."], "caution": "Some of these results are doubtful; see the notes after them.", "values": {"electron_mass_mₑ": 0.54, "electron_masses_by_direction_mₑ": {"in the ab plane": 0.47, "along c": 0.76}, "electron_density_of_states_mass_mₑ": 0.33, "effective_density_of_conduction_states_at_300_K_per_cm3": 4.8e+18, "conduction_bottom_at": "Γ", "distance_to_the_next_conduction_band_of_its_spin_eV": 0.9, "distance_to_the_conduction_bottom_of_the_other_spin_eV": 0.24, "hole_mass_mₑ": 6.7, "hole_masses_by_direction_mₑ": {"in the ab plane": 6.8, "along c": 6.6}, "hole_density_of_states_mass_mₑ": 7.9, "effective_density_of_valence_states_at_300_K_per_cm3": 5.6e+20, "valence_top_at": "near k = (0, 0, 0.43)", "distance_to_the_next_valence_band_of_its_spin_eV": 0.0, "distance_to_the_valence_top_of_the_other_spin_eV": 0.04}, "structure": {"cell": {"a": 5.24, "c": 14.03}, "sites": [["Co", "3a", 0, 0, 0], ["Co", "3a", 0, 0, 0.4958], ["Sc", "3a", 0, 0, 0.2126], ["Sb", "3a", 0, 0, 0.7067], ["O", "9b", 0.0349, 0.3436, 0.776], ["O", "9b", 0.0439, 0.6777, 0.281]], "relaxed_in": "r²SCAN+U (U = 2.3 eV on Co)", "starting_structure": "a calculated one from the Alexandria database"}, "ground_state": {"method": "r²SCAN+U", "program": "dft", "energy_above_hull_meV_per_atom": 6, "magnetic_order": "ferrimagnetic"}, "notes_on_the_results": {"notes": ["HSE06 puts the valence top near k = (0.3, −0.21, 0.53), so the holes' masses may differ from these.", "The remaining notes are on the crystal's structure and ground state.", "Its opposed Co moments are equal, as in an antiferromagnet, and it counts as ferrimagnetic only because no symmetry relates their sites."], "on_the_method": {"known_error": "We have no test on magnets or on bands as narrow as its holes', whose masses depend strongly on the functional and the U, and whose real carriers often hop as small polarons."}}, "run_times": {"this_property": ["r²SCAN+U single point with band energies, 5 runs (10 atoms, 7×7×7 k-mesh, spin-polarised): from 10 s (bands at 78 k-points) to 21 s (bands at 320 k-points) on 16 vCPUs (AMD EPYC), summing to 80 s.", "r²SCAN+U single point with band energies (10 atoms, 7×7×7 k-mesh, bands at 1 k-point, spin-polarised): 38 s on 4 vCPUs (Intel Xeon).", "BoltzTraP2, band interpolation and Boltzmann transport (10 atoms, 6 bands, 522 irreducible k-points): 8 s on 4 vCPUs (AMD EPYC).", "Together these used 24 vCPU-minutes."]}}